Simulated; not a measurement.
{"material": "amorphous Zn₄₃Sn₃₇In₂₀ oxide", "nominal_atomic_percent": {"In": 8.1, "O": 59.51, "Sn": 14.98, "Zn": 17.41}, "how_its_cells_were_made": "The learned potential PET-MAD-S 1.6 cooled 6 melts of about 100 atoms (starting temperature 3100 to 3700 K) at 69 to 81 K/ps, with its pressure corrected to DFT's, to 45% of their starting temperature, and then to 300 K in a few ps. VASP, in r²SCAN+rVV10 without spin, then relaxed each glass's atoms and volume at 0 K. Springs kept the hot anions from pairing. So fast a quench leaves more disorder than a real glass has, and the composition may really crystallise or unmix.", "cells": 6, "density": {"method": "The volume that VASP's r²SCAN+rVV10 gave after the learned potential's quench.", "known_error": "It was 4% from the measured density (root mean square) in 45 oxide glasses and dense films.", "g_per_cm3": 6.39}, "thermal_conductivity": {"method": "Calculated by the harmonic theory of Allen and Feldman, in r²SCAN+rVV10 without spin, by our plane-wave PAW DFT code. That relaxed each cell's atoms again at its volume, to 0.003 eV/Å, and found its force constants by perturbation theory, at 500 eV and Γ. They were interpolated to 4×4×4 wavevectors, with the long-ranged forces of the Born charges. A mode's diffusivity sums its couplings to the others by the heat flux, and we gave that sum's delta function a Gaussian's standard deviation of 0.99 to 1 meV, which is four spacings of the lower half of the modes. The modes have Bose–Einstein statistics, and the structure is frozen at every temperature. Anharmonicity, the long free paths of sound waves, any electrons' heat and a film's interfaces are left out.", "known_error": "It usually reads low, and it failed its check on films. For about 55 bulk oxide glasses at room temperature, it gave a median 0.8 of the measured value, and 0.65 to 1.1 for eight in ten. About a quarter of those were measured as diffusivities, which we multiplied by our own heat capacities. For 19 oxide and nitride films the median was 0.8 too, but that range was 0.5 to 1.6, and it predicted the changes between one laboratory's films no better than assuming none. In–Zn and In–Ga–Zn oxides read 0.45 to 0.75, and no oxide of Hf or Zr could be checked. Other temperatures are nearly unchecked, and the cold values can be much lower still, as Si₃N₄'s was at 100 K.", "numerical_tests": "In tests on three to fourteen oxide cells each, other k-points, a higher cutoff or HSE06 moved the value at 300 K by under 2%. Twice the atoms moved Al₂O₃'s by 2%, and SiO₂'s by −1 ± 8%. VASP's force constants, with our own sum, agreed within 3% in two cells.", "at_300_k_w_per_m_k": 0.805, "its_standard_error_over_the_cells": 0.01, "by_cell_at_300_k_w_per_m_k": {"1": 0.826, "2": 0.804, "3": 0.798, "4": 0.832, "5": 0.747, "6": 0.823}, "thermal_diffusivity_at_300_k_mm2_per_s": 0.309, "by_temperature_w_per_m_k": {"100 K": 0.452, "150 K": 0.594, "200 K": 0.692, "250 K": 0.759, "300 K": 0.805, "400 K": 0.861, "500 K": 0.891, "600 K": 0.908}}, "minimum_thermal_conductivity": {"method": "Cahill and Pohl's formula, for comparison, with the speeds of sound from Voigt's averages of VASP's r²SCAN+rVV10 elastic constants. For those a learned potential proposed how the ions follow a strain.", "known_error": "For about 75 oxides and nitrides, the value at 300 K was a median 1.0 times the measured one, and 0.7 to 1.6 for eight in ten. Such cells' Young's moduli average about a fifth under the measured ones, so the speeds are probably a tenth low.", "longitudinal_and_transverse_speeds_km_per_s": [5.21, 2.56], "at_300_k_w_per_m_k": 0.95, "at_high_temperature_w_per_m_k": 1.1}, "thermodynamics": {"method": "Our harmonic sums over the same r²SCAN+rVV10 modes of our DFT code, at constant volume.", "known_error": "They weren't checked against measurements. They leave out anharmonicity, expansion, the glass transition and the configurational entropy.", "heat_capacity_j_per_g_k": {"100 K": 0.182, "150 K": 0.264, "200 K": 0.327, "250 K": 0.374, "300 K": 0.407, "400 K": 0.448, "500 K": 0.471, "600 K": 0.485}, "vibrational_entropy_at_300_k_j_per_k_and_mole_of_atoms": 21.6, "zero_point_energy_mev_per_atom": 62.8}, "vibrations": {"method": "Our sums over the same harmonic r²SCAN+rVV10 modes and Allen–Feldman diffusivities of our DFT code, with the cells pooled. A participation ratio is 1 where all atoms share a mode's energy equally.", "known_error": "They weren't checked against measurements. In four cells of various glasses, VASP's wavenumbers agreed within about 5 cm⁻¹ (root mean square). So small a cell describes the lowest band poorly, and overstates a localised mode's participation ratio.", "columns": ["per cent of the modes", "their mean diffusivity in mm²/s", "per cent of the conductivity at 300 K", "their mean participation ratio at Γ", "per cent of the infrared intensity at Γ, by the Born charges of every cell"], "by_wavenumber_per_cm": {"0 to 50": [1.7, 0.876, 6.2, 0.13, 0.2], "50 to 100": [9.1, 0.457, 16.9, 0.28, 1.3], "100 to 150": [12.2, 0.39, 19.0, 0.32, 2.1], "150 to 200": [9.8, 0.374, 14.2, 0.37, 4.1], "200 to 250": [9.2, 0.307, 10.6, 0.39, 6.4], "250 to 300": [7.7, 0.215, 5.9, 0.37, 6.6], "300 to 350": [6.2, 0.191, 4.0, 0.28, 11.7], "350 to 400": [6.0, 0.212, 4.1, 0.25, 13.4], "400 to 450": [6.2, 0.228, 4.2, 0.25, 15.4], "450 to 500": [6.8, 0.265, 4.9, 0.27, 12.1], "500 to 550": [6.1, 0.247, 3.8, 0.26, 9.3], "550 to 600": [6.0, 0.22, 3.0, 0.23, 6.1], "600 to 650": [5.1, 0.176, 1.9, 0.18, 4.4], "650 to 700": [4.4, 0.121, 1.0, 0.12, 3.5], "700 to 750": [2.6, 0.067, 0.3, 0.07, 2.1], "750 to 800": [0.8, 0.036, 0.0, 0.03, 1.1], "800 to 850": [0.2, 0.012, 0.0, 0.03, 0.1]}}, "dielectric_response": {"method": "Perturbation theory in r²SCAN+rVV10 by our DFT code, on a shifted 2×2×2 mesh, with the ions' part from the harmonic modes at Γ. One soft mode can dominate that part in a cell, so these are medians over every cell.", "known_error": "These weren't themselves checked against measurements. In 356 oxide cells both constants were a median 2% above those of a method in VASP, whose static constant erred by about 25% against measured oxides. That one was 1.6 to 1.8 times too high for five of nine films with much La or Zr, and only 0.4 to 0.6 of the four highest measured constants, those of Nb₂O₅, SrTa₂O₆, LaLuO₃ and a bismuth borate.", "electronic_dielectric_constant": 4.35, "static_dielectric_constant": 15.7, "mean_born_charges_e": {"In": 3.28, "O": -2.1, "Sn": 4.03, "Zn": 2.19}}, "run_times": ["r²SCAN+rVV10 relaxation, perturbation theory with a field and Allen–Feldman sums in our DFT code, 6 runs (99 to 101 atoms): 568 to 670 s each on 16 vCPUs (AMD EPYC)."]}